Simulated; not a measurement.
{"formula": "Cu3AsSe2S2", "space_group": "C2", "property": "dielectric response", "method": {"name": "r²SCAN perturbation theory, at 0 K", "program": "dft", "known_error": "In our tests against measurements, in r²SCAN, electronic permittivities were typically 5% off (81 crystals)."}, "notes": ["HSE06, or a U, can also open a gap in a crystal that is really a metal, and an insulator's response then doesn't apply to it.", "The remaining notes are on the crystal's structure and ground state.", "r²SCAN puts Cu's and Ag's filled d levels too high, so such a compound's gap is typically 0.6 to 1.1 eV too narrow, and can close."], "caution": "Some of these results are doubtful; see the notes after them.", "structure": {"cell": {"a": 12.012, "b": 5.402, "c": 5.421, "beta": 116.32}, "sites": [["Cu", "2a", 0, 0, 0], ["Cu", "4c", 0.2502, 0.4807, 0.2779], ["As", "2b", 0, 0.4658, 0.5], ["Se", "4c", 0.1302, 0.7299, 0.8806], ["S", "4c", 0.1252, 0.2283, 0.3742]], "relaxed_in": "r²SCAN", "starting_structure": "a calculated one from the Open Quantum Materials Database"}, "values": {"static_permittivity": null, "electronic_permittivity": null, "ionic_permittivity": null, "refractive_index": null, "principal_refractive_indices": null, "birefringence": null, "reflectance_below_the_gap": null, "electronic_polarisability_Å3_per_formula_unit": null, "static_permittivity_tensor": null, "electronic_permittivity_tensor": null, "born_charges_e": null, "infrared_active_frequencies_cm-1": null, "permittivity_that_each_adds": null, "other_optical_frequencies_cm-1": null, "highest_polar_longitudinal_frequency_cm-1": null}, "ground_state": {"method": "r²SCAN", "program": "dft", "energy_above_hull_meV_per_atom": 24, "magnetic_order": "none"}, "notes_on_the_results": {"notes": ["No permittivity is given. In r²SCAN the crystal has no gap, so it screens a steady field completely.", "The crystal has no gap in r²SCAN, and a separate run found one of 0.25 eV in HSE06."]}}